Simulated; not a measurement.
{"conductor": "TaN (WC type)", "space_group": "P-6m2 (187)", "shape": "a free-standing wire along [0001]", "atoms_in_the_bare_cut's_repeat": "Ta2N2", "nominal_diameter_nm_at_r²SCAN's_lattice": 0.44, "series": ["The wires of TaN (WC type) along [0001]"], "about": "The ballistic conductance counts the channels that are open along the current, with the atoms at rest. It's the most that this perfect periodic structure could pass, with ideal contacts, and isn't a resistivity: a real line conducts far less once it's longer than a mean free path, and roughness can scatter its surface's states most.", "method": "Plane-wave PAW DFT in VASP, in r²SCAN, PBEsol and RPBE, at 450 eV, with the datasets N and Ta_pv, about 11 Å of vacuum and no dipole correction. The structure is r²SCAN's, and in PBEsol and RPBE it's scaled evenly to that method's own bulk volume, without being relaxed again. The self-consistent run, which gives the work function, has a Gaussian smearing of 0.06 eV, and k-points that span 60 Å or more. In its fixed potential we took the bands and their slopes at 130 k-points in r²SCAN, on a mesh that is 7 times as fine near the Fermi level. Our own script then continued each level linearly across its cell of that mesh, found the chemical potential at 300 K, and averaged the number of open channels over the electrons' energies. The bulk's values are calculated likewise, along the same direction. The nominal diameter and cross-section are those of a cylinder that holds the conductor's atoms at the bulk's mean volume for an atom. The excess energy is at 0 K, over as much of the bulk crystal as its atoms make. 1 fΩ m² is 10⁻¹⁵ Ω m², and one quantum is 77.5 µS.", "structure_found_by": "Of the round cuts of about this diameter through the crystal, we took the one that breaks the fewest bonds for its girth and keeps near the formula, by a count of bonds and not by DFT. It keeps r²SCAN's bulk lattice along its axis, in the shortest repeat. PBEsol relaxed all its atoms, both as cut and from a shaken start with no symmetry. The shaken one ended no lower, to within 4 meV, so r²SCAN then relaxed the other. Longer repeats and other packings weren't searched, so it needn't be the lowest form, and a real wire might reconstruct or break up. r²SCAN's relaxation has 0.1 eV of smearing, and k-points that span 40 Å or more. With those it also tried a start with parallel moments and one with mixed signs. The cell is 0.127 eV lower with moments, so it was relaxed again with them, and the other methods start from those. Each method's final run also started from larger moments, whose state is taken, with no further relaxation, if it's over 3 meV lower. r²SCAN was also searched again with its final run's settings, from parallel and mixed moments, and the lowest settled state is taken if it's over 3 meV lower, in that method alone and with no further relaxation. Another magnetic order may be lower still.", "tests": "Our sums gave free electrons' exact conductance within 1% in one, two and three dimensions, but they can miscount at a node or a small gap, usually upwards, unless the mesh there is very fine. Several metals' bulk conductances are within about 1% of those that a second code, our DFT code, gave by another method, and CoSi's and CuAl2's within 3%. A finer mesh moved most tested bulks' by at most about 1%. In six wires, of Cu, Ru, Mo, NiAl, CoSi and NbAs, a cutoff of 600 eV, 5 Å more vacuum or denser k-points in the self-consistent run moved r²SCAN's conductance by at most 1.3%, its excess energy by 0.2% and its work function by 0.09 eV (2%). Two other settings matter more. ", "lab_check": "The conductance hasn't been checked against measurements. The work functions missed our check, on 24 clean faces of ten elements, in films of 1.5 nm or more, against Derry, Kern and Worth's recommended values (as arXiv:1902.07811 quotes them). On average r²SCAN's were 0.28 eV (5.9%) off, PBEsol's 0.20 eV (4.2%) and RPBE's 0.41 eV (8.7%), mostly too low, where our mark was 5%. Their changes between faces were 38 to 43% off, against a mark of 35%, though about 89% had the right sign.", "doubts": ["Some of these results are doubtful; see the notes after them."], "results": {"r²SCAN": {"ballistic_conductance_along": {"[0001]": {"in_quanta_of_2e2_over_h": 1.55, "per_area_of_the_cross_section_per_fOhm_m2": 0.806, "the_bulk's_per_fOhm_m2": 0.0236, "over_the_bulk's": 34.1, "quanta_with_the_chemical_potential_shifted_by_eV": {"-0.2": 1.23, "-0.1": 1.49, "+0.1": 2.09, "+0.2": 1.8}, "percent_in_the_up_spin": 68, "conductivity_over_the_bulk's_if_all_states_had_one_lifetime": 42.6}}, "density_of_states_at_the_chemical_potential_per_eV_and_atom_of_the_conductor": 0.345, "the_bulk's_density_of_states": 0.0277, "work_function_eV": 4.73, "excess_energy_eV_per_atom": 2.209, "excess_energy_per_nominal_surface_J_m2": 3.58, "moments_in_the_atoms'_spheres_muB": {"least": -0.23, "most": 0.58, "sum": 0.36}}, "PBEsol": {"lengths_scaled_by": 0.9952, "ballistic_conductance_along": {"[0001]": {"in_quanta_of_2e2_over_h": 2.01, "per_area_of_the_cross_section_per_fOhm_m2": 1.05, "the_bulk's_per_fOhm_m2": 0.032, "over_the_bulk's": 32.9, "quanta_with_the_chemical_potential_shifted_by_eV": {"-0.2": 1.3, "-0.1": 1.86, "+0.1": 1.95, "+0.2": 1.56}, "percent_in_the_up_spin": 75, "conductivity_over_the_bulk's_if_all_states_had_one_lifetime": 36.8}}, "density_of_states_at_the_chemical_potential_per_eV_and_atom_of_the_conductor": 0.735, "the_bulk's_density_of_states": 0.0345, "work_function_eV": 4.65, "excess_energy_eV_per_atom": 2.316, "excess_energy_per_nominal_surface_J_m2": 3.79, "moments_in_the_atoms'_spheres_muB": {"least": -0.09, "most": 0.39, "sum": 0.3}}, "RPBE": {"lengths_scaled_by": 1.0087, "ballistic_conductance_along": {"[0001]": {"in_quanta_of_2e2_over_h": 1.6, "per_area_of_the_cross_section_per_fOhm_m2": 0.818, "the_bulk's_per_fOhm_m2": 0.028, "over_the_bulk's": 29.2, "quanta_with_the_chemical_potential_shifted_by_eV": {"-0.2": 1.7, "-0.1": 1.7, "+0.1": 1.87, "+0.2": 1.69}, "percent_in_the_up_spin": 69, "conductivity_over_the_bulk's_if_all_states_had_one_lifetime": 31.8}}, "density_of_states_at_the_chemical_potential_per_eV_and_atom_of_the_conductor": 0.48, "the_bulk's_density_of_states": 0.034, "work_function_eV": 4.54, "excess_energy_eV_per_atom": 1.866, "excess_energy_per_nominal_surface_J_m2": 2.97, "moments_in_the_atoms'_spheres_muB": {"least": -0.19, "most": 0.45, "sum": 0.27}}, "PBEsol+SOC": {"no_result": "It's magnetic in PBEsol, and we added spin–orbit coupling only where there are no moments."}}, "agreement_on_the_conductance_per_area": {"[0001]": {"range_across_methods_as_percent_of_their_mean": 27, "it_is": "above the bulk's in every method"}}, "inside_the_wire": {"about": "In r²SCAN. The shares of the conductance along [0001] weigh each state by its projections on the atoms' spheres, which favour d orbitals.", "a_bond_joins_atoms_of_the_ideal_cut_within_A": 2.67, "percent_of_the_bulk's_bonds_lost": 50, "mean_change_in_a_bond's_length_percent": -7.9, "widest_distance_across_between_nuclei_A": 3.7, "percent_of_atoms_that_lost_a_bond": 100, "percent_of_the_conductance_on_those": 100}, "structure_in_r²SCAN": {"repeat_A": [[2.8862, 0.0, 0.0]], "currents'_directions": {"[0001]": [1.0, 0.0, 0.0]}, "atoms_A": [["Ta", 0.0, 3.822, 5.521], ["N", 1.443, 4.238, 7.356], ["N", 1.443, 3.381, 4.429], ["Ta", 0.0, 3.259, 8.155]], "their_moments_muB": [-0.24, -0.03, 0.03, 0.5]}, "notes_on_the_results": {"doubts": ["It has moments in r²SCAN, unlike the bulk in these runs. r²SCAN tends to overestimate a metal's moments, so they may be too large or spurious."]}, "run_times": ["r²SCAN relaxation of a bulk crystal, in VASP, 2 runs (2 atoms): 12 to 44 s each on 16 vCPUs (AMD EPYC, Intel Xeon).", "r²SCAN bands of a bulk crystal, in VASP (2 atoms): 494 s on 16 vCPUs (AMD EPYC).", "PBEsol relaxation of a bulk crystal, in VASP, 2 runs (2 atoms): 13 to 15 s each on 16 vCPUs (Intel Xeon).", "PBEsol bands of a bulk crystal, in VASP (2 atoms): 133 s on 16 vCPUs (Intel Xeon).", "RPBE relaxation of a bulk crystal, in VASP, 2 runs (2 atoms): 20 to 30 s each on 16 vCPUs (AMD EPYC).", "RPBE bands of a bulk crystal, in VASP (2 atoms): 160 s on 16 vCPUs (AMD EPYC).", "PBEsol bands with spin–orbit coupling of a bulk crystal, in VASP (2 atoms): 772 s on 16 vCPUs (AMD EPYC).", "PBEsol relaxation of a wire, in VASP, 2 runs (4 atoms): 89 to 90 s each on 16 vCPUs (Intel Xeon).", "r²SCAN relaxation of a wire, in VASP, 2 runs (4 atoms): 122 to 131 s each on 16 vCPUs (AMD EPYC).", "r²SCAN single point of a wire, in VASP, 5 runs (4 atoms): 54 to 599 s each on 16 vCPUs (AMD EPYC, Intel Xeon).", "r²SCAN relaxation of a wire, in VASP, which ended unfinished (4 atoms): 170 s on 16 vCPUs (Intel Xeon).", "r²SCAN bands of a wire, in VASP (4 atoms): 530 s on 16 vCPUs (AMD EPYC).", "r²SCAN single point of a bulk crystal, in VASP (2 atoms): 26 s on 16 vCPUs (AMD EPYC).", "PBEsol bands of a wire, in VASP (4 atoms): 236 s on 16 vCPUs (Intel Xeon).", "PBEsol single point of a wire, in VASP (4 atoms): 35 s on 16 vCPUs (Intel Xeon).", "PBEsol single point of a bulk crystal, in VASP (2 atoms): 10 s on 16 vCPUs (AMD EPYC).", "RPBE bands of a wire, in VASP (4 atoms): 290 s on 16 vCPUs (AMD EPYC).", "RPBE single point of a wire, in VASP (4 atoms): 30 s on 16 vCPUs (Intel Xeon).", "RPBE single point of a bulk crystal, in VASP (2 atoms): 18 s on 16 vCPUs (AMD EPYC)."]}